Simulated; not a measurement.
{"formula": "Y2Ag3Sn", "space_group": "Fmmm", "property": "Bader charges", "method": {"name": "r²SCAN, with Bader's analysis of the density", "program": "our DFT code", "known_error": "In our tests on over 100 crystals, our DFT code's and VASP's mean charges of an element differed by 0.01 e in the median, and by about 0.3 e at most, in perchlorates, where our DFT code's match a calculation with all the electrons."}, "notes": ["A Bader charge is not an oxidation state: in a salt it's usually smaller, and in an alloy it also counts how the atoms share the space.", "Our own script averages the atoms' charges, and gives any maximum of the density on a bond between two like atoms of a non-metal or metalloid to those atoms.", "Electrons between the atoms, as in an electride, count as an atom's unless the density has a maximum there.", "The values leave out spin–orbit coupling."], "structure": {"cell": {"a": 7.058, "b": 9.466, "c": 16.454}, "sites": [["Y", "8f", 0.25, 0.25, 0.25], ["Y", "8g", 0.2407, 0, 0], ["Ag", "8i", 0, 0, 0.1667], ["Ag", "16m", 0, 0.248, 0.0825], ["Sn", "8i", 0, 0, 0.3353]], "relaxed_in": "r²SCAN", "starting_structure": "a calculated one from the Alexandria database"}, "values": {"mean_charges_e": {"Y": 1.68, "Ag": -0.82, "Sn": -0.9}, "mean_basin_volumes_Å3": {"Y": 16.9, "Ag": 24.7, "Sn": 29.6}}, "ground_state": {"method": "r²SCAN", "program": "our DFT code", "energy_above_hull_meV_per_atom": 76, "magnetic_order": "none"}, "run_times": {"this_property": ["Our DFT code, r²SCAN single point with Bader charges (12 atoms, 320 k-points): 23 s on 16 vCPUs (Intel Xeon)."]}}